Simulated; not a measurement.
{"formula": "MoRhPt2", "space_group": "I-4m2", "property": "electric field gradients and quadrupole couplings", "method": {"name": "r²SCAN", "program": "dft", "known_error": "These runs use's own PAW data, which differ from the ground state's."}, "notes": ["The gradients are for atoms at rest. Vzz is the tensor's principal value of largest size. A coupling is the size of eQVzz/h, for the isotope's tabulated quadrupole moment Q (Stone, IAEA, INDC(NDS)-0833, 2021). A site's number counts its element's sites in the structure's order.", "Spin–orbit coupling is left out, which can move the gradients at and beside Pt. In our tests it moved some heavy elements' by next to nothing, and Bi's in Bi₂Se₃ by over half."], "caution": "Some of these results are doubtful; see the notes after them.", "structure": {"cell": {"a": 3.892, "c": 7.818}, "sites": [["Mo", "2a", 0, 0, 0], ["Rh", "2c", 0, 0.5, 0.25], ["Pt", "2b", 0, 0, 0.5], ["Pt", "2d", 0, 0.5, 0.75]], "relaxed_in": "r²SCAN", "starting_structure": "a calculated one from the Alexandria database"}, "values": {"sites": {"Mo": {"Vzz_1e21_V_per_m2": 2.71, "asymmetry": 0.0, "isotope": "95Mo", "quadrupole_coupling_size_MHz": 1.44, "highest_NQR_line_MHz": 0.433}, "Rh": {"Vzz_1e21_V_per_m2": -0.95, "asymmetry": 0.0}, "Pt1": {"Vzz_1e21_V_per_m2": -7.73, "asymmetry": 0.0, "Vzz_axis": "along c"}, "Pt2": {"Vzz_1e21_V_per_m2": -1.91, "asymmetry": 0.0, "Vzz_axis": "along c"}}}, "ground_state": {"method": "r²SCAN", "program": "dft", "energy_above_hull_meV_per_atom": 40, "magnetic_order": "none"}, "notes_on_the_results": {"notes": ["By Löwdin's projections in the DFT code, Pt1's d orbitals hold 8.91 electrons, and dxy + dx²−y² − (dxz + dyz)/2 − dz² is −0.08, with z along the axis of Vzz; Pt2's d orbitals hold 8.84 electrons, and dxy + dx²−y² − (dxz + dyz)/2 − dz² is 0.00, with z along the axis of Vzz. These counts move charge from anions to cations, so they compare only between sites with like neighbours, and to about 0.03 electron. A positive imbalance makes Vzz more positive, but uneven p orbitals, which aren't counted, often outweigh it.", "The gradient at Pt1 and Pt2 is what is left of large parts that cancel.", "At Mo and Rh, a coarser mesh of k-points may change the gradient by up to a quarter, or by 0.04 × 10²¹ V/m² where it is small.", "We haven't compared a gradient at Pt1 and Pt2 with measurement, so the known error doesn't cover it."]}, "run_times": {"this_property": ["r²SCAN single point with electric field gradients (4 atoms, 16,000 k-points): 85 s on 4 vCPUs (Intel Xeon).", "r²SCAN single point with electric field gradients on a coarser k-mesh as a check (4 atoms, 6,615 k-points): 32 s on 4 vCPUs (Intel Xeon).", "r²SCAN single point (4 atoms, 3,456 k-points): 36 s on 4 vCPUs (AMD EPYC).", "Together these used 10 vCPU-minutes."]}}